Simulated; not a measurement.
{"formula": "MgZn2O3", "space_group": "Cc", "property": "second-order optical susceptibility", "method": {"name": "r²SCAN perturbation theory to third order, for the electrons at low frequency with the ions held", "program": "The DFT code, with our own scripts for the figures over directions", "known_error": "In our tests on 17 crystals with gaps over 1.5 eV in r²SCAN, a main entry was typically 15% from the one measured with infrared light and at worst 3 times it, in NaNO₂, and small entries were far rougher."}, "notes": ["The response has local fields but no excitons, and keeps r²SCAN's own gap, which is about 2.0 eV on its k-mesh, though a mesh can miss the band edges.", "d is half of χ⁽²⁾, in Voigt's notation with x along a, y along b and z normal to both. Symmetry, and Kleinman's at low frequency, gives the entries that aren't listed, and all change sign in the inverted crystal.", "A powder's d is Kurtz and Perry's root mean square over orientations, which ignores phase matching. The largest d is a size, without its sign.", "Miller's ratio is the powder's d over the cube of the mean linear susceptibility.", "r²SCAN can make the gap of an oxide of Zn far too narrow and the electrons' response too large, as in our tests it made ZnO's d₃₃ three times what Zu et al. (arXiv:2304.14532) measured.", "The remaining notes are on the crystal's structure and ground state.", "The gap of an oxide of Zn, Cd, In or tetravalent Sn in r²SCAN is often half the real one."], "structure": {"cell": {"a": 5.576, "b": 9.65, "c": 5.587, "beta": 109.62}, "sites": [["Mg", "4a", 0, 0.0844, 0], ["Zn", "4a", 0.0005, 0.2495, 0.5022], ["Zn", "4a", 0.0031, 0.4174, 0.0023], ["O", "4a", 0.3742, 0.0837, 0.1265], ["O", "4a", 0.377, 0.25, 0.6264], ["O", "4a", 0.3783, 0.4184, 0.1275]], "relaxed_in": "r²SCAN", "starting_structure": "a calculated one from the Alexandria database"}, "values": {"powder_d_pm_per_V": 4.54, "largest_d_with_pump_and_harmonic_polarised_alike_pm_per_V": 6.57, "light_polarised_for_that_d": "along z", "d_pm_per_V": {"d33": 6.57, "d12": 4.37, "d11": -4.25, "d31": -3.11, "d32": -2.9, "d13": 0.01}, "refractive_indices_for_light_polarised": {"along b": 1.919, "at θ = 66° from z and φ = 0° from x": 1.919, "at θ = 24° from z and φ = 180° from x": 1.928}, "miller_ratio_pm_per_V": 0.232}, "ground_state": {"method": "r²SCAN", "program": "dft", "energy_above_hull_meV_per_atom": 47, "magnetic_order": "none"}, "run_times": {"this_property": ["r²SCAN DFPT Raman tensors and χ⁽²⁾ with their ground state (12 atoms, 4×4×4 k-mesh, 6×6×6 k-mesh for the density and further k-points of its own for the field's response): 3.2 min on 16 vCPUs (AMD EPYC)."]}}